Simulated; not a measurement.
{"formula": "PaZrI6", "space_group": "P-31m", "property": "band gap", "method": {"name": "HSE06, without phonons or spin–orbit coupling", "program": "dft", "known_error": "We have no test on such magnets, and in our tests on four magnetic dioxides of actinides HSE06 missed the measured gap by 0.3 eV on average."}, "notes": ["Whether the gap is direct is judged in the zone of the magnetic cell, which is twice as large as the crystal's primitive cell and folds its bands.", "Spin–orbit coupling, which is left out, splits a partly filled f shell, and may change this gap markedly.", "The remaining notes are on the crystal's structure and ground state.", "Few compounds of Pa have been made, so a missing competing phase is likelier than usual.", "A partly filled 5f shell has several states in r²SCAN, and a calculation can end in one that is up to 0.1 eV per atom above the lowest, with another gap and another ranking of the magnetic orders.", "r²SCAN puts the filled 5f levels of protactinium too high and the empty ones too low, so the real gap may be much wider than r²SCAN's, as it was by 1.5 to 2 eV in our tests of three dioxides.", "r²SCAN+rVV10 can choose the wrong magnetic order, or give one to a crystal that really has none."], "caution": "The crystal's structure or ground state is in some doubt; see the notes after the results.", "values": {"band_gap_eV": 1.25, "gap_type": "direct", "least_direct_gap_eV": 1.25, "band_gap_with_spin_orbit_eV": null}, "structure": {"cell": {"a": 7.405, "c": 6.937}, "sites": [["Pa", "1a", 0, 0, 0], ["Zr", "1b", 0, 0, 0.5], ["I", "6k", 0.3313, 0, 0.2668]], "relaxed_in": "r²SCAN+rVV10", "starting_structure": "a calculated one from the Alexandria database"}, "ground_state": {"method": "r²SCAN+rVV10", "program": "dft", "energy_above_hull_meV_per_atom": 0, "band_gap_eV": 0.47, "band_gap_with_spin_orbit_eV": 0.37, "magnetic_order": "antiferromagnetic"}, "notes_on_the_results": {"notes": ["HSE06 with spin–orbit coupling isn't set up here for magnets. The change that the coupling makes in r²SCAN+rVV10 would leave a gap of 1.15 eV, but what it does to this partly filled shell there needn't hold in HSE06.", "The remaining notes are on the crystal's structure and ground state.", "The crystal's relaxation began in space group C2/m with 8 atoms in the primitive cell, and ended within 0.03 Å of the higher symmetry of space group P-31m.", "The ground state's moments on protactinium are the spins alone, without the orbital moments that spin–orbit coupling brings. The real moments on protactinium, and their order, may be quite different, or they may vanish."]}, "run_times": {"this_property": ["HSE06 single point with band energies, 2 runs (16 atoms, 12 k-points, bands at 7 k-points, spin-polarised): 12 min each on 32 vCPUs (Intel Xeon).", "PBEsol+U single point, 2 runs (16 atoms, 6 k-points, spin-polarised): 38 s to 2.4 min each on 4 vCPUs (Intel Xeon).", "PBEsol+U single point (16 atoms, 6 k-points, spin-polarised): 3.4 min on 16 vCPUs (Intel Xeon).", "PBEsol+U search for the lowest filling of the orbitals (16 atoms, 6 k-points, spin-polarised, light settings): 7.2 min on 4 vCPUs (Intel Xeon).", "Together these used 15 vCPU-hours."]}}